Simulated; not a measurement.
{"formula": "TiPdPtIn", "space_group": "F-43m", "property": "orbital make-up of the electronic states", "method": {"name": "r²SCAN, with Löwdin's projections of the states", "program": "our DFT code", "known_error": "In our tests on 61 crystals, our DFT code and VASP agreed within 0.05 eV on a centre and 1 point on a share nine times in ten, but another choice of orbitals often changes a share by 10 to 60% of itself, and typically moves a centre by 0.1 eV, or by 0.3 for an early metal's d and 0.7 for a metal's p."}, "notes": ["Our DFT code projects the states on free atoms' orbitals, made orthogonal by Löwdin's method, and our own script averages over energy, so counts and shares are approximate.", "A shell's centre is the mean energy of the middle 80% of its filled states, over all its element's atoms, and its marks are the means around their 10% and 90% points. Its count includes its share of the bonds, so a formally empty shell has one too.", "Energies are from the Fermi level, and states are counted down to −12 eV, or −17 for Ti 3d, In 5s and In 5p. A shell may have gaps between its marks, so its centre is a mean and needn't be a level. Weight in a distant band can pull a mark far out, and the centre too.", "Densities of states are of both spins, and are converged to about 5%, except beside narrow peaks and in dips. Those at the Fermi level are averaged over about 0.1 eV, so beside a steep edge they take in its tail.", "The rest of the states lies in shells that aren't named, such as most elements' outer s, or in no orbital, as between the atoms. Most metals' empty p shells aren't projected on, so their neighbours' counts and shares take in part of that weight.", "These states are calculated without spin–orbit coupling, which would split In 5p and Pt 5d."], "structure": {"cell": {"a": 6.414}, "sites": [["Ti", "4a", 0, 0, 0], ["Pd", "4c", 0.25, 0.25, 0.25], ["Pt", "4d", 0.75, 0.75, 0.75], ["In", "4b", 0.5, 0.5, 0.5]], "relaxed_in": "r²SCAN", "starting_structure": "a calculated one from the Alexandria database"}, "values": {"filled_shells": {"Ti 3d": {"electrons_per_atom": 2.7, "centre_eV": -2.39, "lower_mark_eV": -5.3, "upper_mark_eV": -0.2}, "Pd 4d": {"electrons_per_atom": 9.3, "centre_eV": -3.49, "lower_mark_eV": -5.0, "upper_mark_eV": -1.9}, "Pt 5d": {"electrons_per_atom": 9.0, "centre_eV": -3.85, "lower_mark_eV": -5.2, "upper_mark_eV": -2.1}, "In 5s": {"electrons_per_atom": 1.2, "centre_eV": -6.83, "lower_mark_eV": -8.7, "upper_mark_eV": -2.0}, "In 5p": {"electrons_per_atom": 2.5, "centre_eV": -3.71, "lower_mark_eV": -6.4, "upper_mark_eV": -0.6}}, "states_at_the_fermi_level_per_eV_per_atom": 0.78, "mean_states_per_eV_per_atom_in_ranges_from_the_fermi_level": {"−1.5 to 0 eV": 0.54, "−0.3 to 0 eV": 0.65, "0 to 0.3 eV": 0.81, "0 to 1.5 eV": 1.08}, "shares_at_the_fermi_level_percent": {"Ti 3d": 54, "Pd 4d": 14, "In 5p": 13, "Pt 5d": 12, "In 5s": 1, "the rest": 6}, "states_at_the_fermi_level_per_eV_per_atom_of_its_element": {"Ti 3d": 1.67, "Pd 4d": 0.43, "Pt 5d": 0.39, "In 5s": 0.035, "In 5p": 0.39}}, "ground_state": {"method": "r²SCAN", "program": "our DFT code", "energy_above_hull_meV_per_atom": 70, "magnetic_order": "none"}, "notes_on_the_results": {"notes": ["Within 1.5 eV of the Fermi level the density of states, per eV and atom and averaged over about 0.1 eV, is highest (2.37) at +1.00 eV. It stays above half of that from +0.83 to +1.28 eV. Within 1.5 eV of the Fermi level it is lowest (0.15) at −1.35 eV."]}, "run_times": {"this_property": ["Our DFT code, r²SCAN single point with density of states (4 atoms, 10×10×10 k-mesh, 18×18×18 k-mesh for the density of states): 16 s on 4 vCPUs (AMD EPYC)."]}}